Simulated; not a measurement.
{"formula": "CaAl2Se4", "space_group": "Cccm", "property": "effective masses", "method": {"name": "r²SCAN+rVV10 without spin–orbit coupling or phonons, as the bare bands' conductivity masses, averaged over each edge's carriers at 300 K", "program": "The DFT code and BoltzTraP2 26.3.1", "known_error": "In our tests against HSE06 with spin–orbit coupling, r²SCAN's mean masses were 8% off for the electrons of 12 semiconductors and 13% off for the holes of nine, which were mostly too light."}, "notes": ["A carrier's mass is the harmonic mean over directions.", "The distance to the next band is the least at one k-point, among the states within 0.1 eV of the edge.", "Spin–orbit coupling splits a degenerate valence top, and can make the holes' density-of-states mass lighter.", "Coordinates of k are in the reciprocal axes of the conventional cell.", "The remaining notes are on the crystal's structure and ground state.", "The gap in r²SCAN+rVV10 is typically 20 to 30% too narrow, by our tests."], "caution": "The crystal's structure or ground state is in some doubt; see the notes after the results.", "values": {"electron_mass_mₑ": 0.52, "electron_masses_by_direction_mₑ": {"along a": 0.26, "along c": 0.82, "along b": 1.4}, "electron_density_of_states_mass_mₑ": 1.1, "effective_density_of_conduction_states_at_300_K_per_cm3": 2.8e+19, "conduction_bottom_at": "near k = (0.52, 0, 0)", "distance_to_the_next_conduction_band_eV": 0.05, "hole_mass_mₑ": 0.72, "hole_masses_by_direction_mₑ": {"along b": 0.43, "along c": 0.92, "along a": 1.3}, "hole_density_of_states_mass_mₑ": 1.6, "effective_density_of_valence_states_at_300_K_per_cm3": 5e+19, "valence_top_at": "zone-boundary point k = (0, 0, 0.5)", "distance_to_the_next_valence_band_eV": 0.0}, "structure": {"cell": {"a": 6.209, "b": 10.594, "c": 10.605}, "sites": [["Ca", "4a", 0, 0, 0.25], ["Al", "8l", 0.0013, 0.2613, 0], ["Se", "8k", 0.25, 0.25, 0.1724], ["Se", "8l", 0.2327, 0.9215, 0]], "relaxed_in": "r²SCAN+rVV10", "starting_structure": "a calculated one from the Materials Project"}, "ground_state": {"method": "r²SCAN+rVV10", "program": "dft", "energy_above_hull_meV_per_atom": 6, "magnetic_order": "none"}, "notes_on_the_results": {"notes": ["Two bands meet at the valence top.", "The remaining notes are on the crystal's structure and ground state.", "The crystal lies 6 meV per atom above another structure of this formula, one from OQMD in space group Fddd."]}, "run_times": {"this_property": ["r²SCAN+rVV10 single point with band energies, 6 runs (14 atoms, 32 k-points): from 8 s (bands at 32 k-points) to 37 s (bands at 320 k-points) on 16 vCPUs (AMD EPYC), summing to 2.4 min.", "r²SCAN+rVV10 single point with band energies (14 atoms, 32 k-points, bands at 1 k-point): 12 s on 4 vCPUs (AMD EPYC).", "BoltzTraP2, band interpolation and Boltzmann transport (14 atoms, 6 bands, 705 irreducible k-points): 15 s on 4 vCPUs (AMD EPYC).", "Together these used 40 vCPU-minutes."]}}